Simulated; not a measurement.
{"series": "on hydroxylated wurtzite ZnO(0001), with 5.6 bridging OH per nm²: ZnCl₂ loses one Cl after another, the first as it arrives from the gas", "what_changes": "the number of ligands already lost", "about": "These values are gathered from the members' own records, and the series may have further members that aren't given here. A pair of members is compared in the methods that have both. The methods disagree on it if two put it in opposite orders, each by more than any stated margin, and it's otherwise too close to tell if one is within that margin. Signs are counted likewise. A percentage is null where the mean size is within the margin. Agreement between methods doesn't show that they're right.", "quantities": [{"quantity": "the reaction energy, in eV", "methods_and_checks": ["Plane-wave PAW DFT on slabs in VASP 6.6.1, with no zero-point terms. A learned potential proposed the structures, r²SCAN+rVV10 converged them, and any other method is a single point on those. This sort of step missed our check against measurements. Against 4 measured apparent activation energies, of silanes with silica's OH and of water with Al–CH₃, with zero-point terms added, r²SCAN+rVV10 was off by 0.27 eV on average (31% of their mean size), and too low in 2. On the same structures the error was 0.26 eV (30%) in HSE06-D3(BJ), 0.28 eV (33%) in rev-vdW-DF2, 0.48 eV (56%) in RPBE. Of 5 differences over 0.3 eV between those cases, r²SCAN+rVV10 had the right sign in 3, and was off by 0.45 eV (55%) on average. One reference was measured in supercritical CO₂, and one is our slope through two measured rates. No barrier of a metal precursor, or on a nitride, was checked. As a rough test of energies, one molecule's ligand exchanges in r²SCAN+rVV10 released this share of a whole cycle's measured heat, which includes the film's condensation: 72% for Al₂O₃. These checks, and any counts of repeated searches, are from calculations in our DFT code, another code. On our DFT code's structures for 81 cases, VASP's barriers and energies differed from that code's by a mean 0.016 eV in r²SCAN+rVV10 (1.4% of their mean size), by 0.009 eV or less in HSE06-D3(BJ) and RPBE (under 1%), and by 0.031 eV in rev-vdW-DF2 (3%). In the 38 quickest of 64 cases that were repeated whole, r²SCAN+rVV10's values differed by a median 0.013 eV (1%). But three of those searches ended with another path or site, and had values up to fourfold, or 1.5 eV, apart. RPBE has no dispersion term, so can put a state that dispersion binds, as it does a large adsorbed molecule, far too high. The methods' agreement is therefore also counted without it."], "members": [{"member": "0", "r²SCAN+rVV10": -0.12, "HSE06-D3(BJ)": -0.11, "rev-vdW-DF2": 0.04, "RPBE": 0.61}, {"member": "1", "note": "Its own record lists a doubt.", "r²SCAN+rVV10": 2.81, "HSE06-D3(BJ)": 2.91, "rev-vdW-DF2": 2.55, "RPBE": 2.12}], "agreement": {"margin": 0.03, "all methods but RPBE": {"on_each_member's_sign": {"agree": 1, "disagree": 1}, "on_each_pair's_order": {"agree": 1, "disagree": 0}}, "all methods": {"on_each_member's_sign": {"agree": 1, "disagree": 1}, "on_each_pair's_order": {"agree": 1, "disagree": 0}}, "HSE06-D3(BJ) against r²SCAN+rVV10": {"on_each_member's_sign": {"agree": 2, "disagree": 0}, "on_each_pair's_order": {"agree": 1, "disagree": 0}, "mean_difference": 0.055, "mean_absolute_difference_as_percent_of_the_mean_size": 3.8, "mean_absolute_difference_in_changes_between_members_as_percent_of_their_mean_size": 3.1}, "rev-vdW-DF2 against r²SCAN+rVV10": {"on_each_member's_sign": {"agree": 1, "disagree": 1}, "on_each_pair's_order": {"agree": 1, "disagree": 0}, "mean_difference": -0.05, "mean_absolute_difference_as_percent_of_the_mean_size": 14.3, "mean_absolute_difference_in_changes_between_members_as_percent_of_their_mean_size": 14.3}, "RPBE against r²SCAN+rVV10": {"on_each_member's_sign": {"agree": 1, "disagree": 1}, "on_each_pair's_order": {"agree": 1, "disagree": 0}, "mean_difference": 0.02, "mean_absolute_difference_as_percent_of_the_mean_size": 48.5, "mean_absolute_difference_in_changes_between_members_as_percent_of_their_mean_size": 48.5}}}]}